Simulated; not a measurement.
{"formula": "Sr2LaNi4Ga2", "space_group": "C2/m", "property": "plasma frequency and Fermi velocity", "method": {"name": "r²SCAN", "program": "The DFT code and BoltzTraP2 26.3.1", "known_error": "In our tests on 28 metals, its plasma frequencies missed the measured ones by 13% in the median and were mostly too high, most of all in the magnets Fe and FeSn, at 1.7 and 2.6 times the measured."}, "notes": ["BoltzTraP2 interpolated the bands from 7050 irreducible k-points. The sums over the Fermi surface are at 300 K, without spin–orbit coupling. The plasma frequency is Drude's, unscreened. All electrons are taken to have one mean free path λ, which isn't calculated. Correlations that make electrons heavier are left out."], "values": {"plasma_frequency_eV": 3.28, "rms_fermi_velocity_1e5_m_per_s": 3.84, "resistivity_times_mean_free_path_1e-16_ohm_m2": 18.8, "lowest_plasma_frequency_eV": 2.16, "highest_plasma_frequency_eV": 4.38, "resistivity_times_mean_free_path_along_best_axis_1e-16_ohm_m2": 12.1, "resistivity_times_mean_free_path_along_worst_axis_1e-16_ohm_m2": 35.1}, "structure": {"cell": {"a": 10.539, "b": 4.209, "c": 8.445, "beta": 98.38}, "sites": [["Sr", "4i", 0.3771, 0, 0.6143], ["La", "2a", 0, 0, 0], ["Ni", "4i", 0.0957, 0, 0.6768], ["Ni", "4i", 0.2554, 0, 0.9192], ["Ga", "4i", 0.3229, 0, 0.2055]], "relaxed_in": "r²SCAN", "starting_structure": "a calculated one from the Open Quantum Materials Database"}, "ground_state": {"method": "r²SCAN", "program": "dft", "energy_above_hull_meV_per_atom": 68, "magnetic_order": "none"}, "notes_on_the_results": {"notes": ["The plasma frequency is 4.38 eV along b, 2.89 at 10° from [101] and 2.16 at 3° from [10−1], with a root mean square of 3.28. On their own k-mesh, these sums have 0.57 states per eV and atom at the Fermi level.", "The resistivity times λ is 12.1 × 10⁻¹⁶ Ω m² along b, 20.9 at 9° from [101] and 35.1 at 4° from [10−1], with a harmonic mean of 18.8."]}, "run_times": {"this_property": ["r²SCAN single point with band energies, 14 runs (9 atoms, 240 k-points): from 12 s (bands at 124 k-points) to 36 s (bands at 1,410 k-points) on 16 vCPUs (AMD EPYC), summing to 6.3 min.", "BoltzTraP2, band interpolation and Boltzmann transport, 4 runs (9 atoms, 6 bands): from 3 s (124 irreducible k-points) to 31 s (2,393 irreducible k-points) on 4 vCPUs (AMD EPYC), summing to 43 s.", "BoltzTraP2, band interpolation and Boltzmann transport (9 atoms, 6 bands, 7,050 irreducible k-points): 2.1 min on 32 vCPUs (AMD EPYC).", "Together these used 2.9 vCPU-hours."]}}